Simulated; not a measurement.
{"formula": "BaTa2O6", "space_group": "P-31m", "property": "point defect", "of": {"defect": "Mo on Ta's site"}, "method": {"name": "HSE06 supercell at one k-point, with the atoms held where r²SCAN left them after a search in PBEsol, and corrected for its size", "program": "VASP 6.6.1, with our DFT code for the band gap and the permittivities, and pydefect 0.10.1 for the correction"}, "notes": ["Charges from +1 to −3 were calculated, in a supercell of 72 atoms whose images lie 10.7 Å apart. There, at one mean-value k-point, away from Γ, VASP relaxed 17 defect structures with PBEsol, and then, with r²SCAN, the best at each charge that the defect held. A relaxation stops, often at its first step in the second functional, once it is predicted to gain under 4 meV more in the first or 8 meV in the second, and that gain is counted. One that runs out of steps may have up to 50 meV left. The size correction (after Kumagai and Oba) uses a static permittivity of 9.5 to 18.3 by axis.", "Only the nearest neighbours are listed, so longer bonds may be left out.", "In such a compound of Ta, HSE06's gap may be too wide as well as too narrow, and the levels' depths err with it.", "The remaining notes are on the crystal's structure and ground state.", "In a wide-gap oxide of Ti, V, Nb, Ta, Mo or W, the gap in r²SCAN is typically 0 to 15% below the measured edge of absorption, by our tests."], "caution": "Some of these results are doubtful; see the notes after them.", "values": {"host_band_gap_eV": 5.93, "stable_charges": null, "transition_levels": [{"charges": "+1/0", "above_valence_band_eV": 2.9, "below_conduction_band_eV": 3.03}, {"charges": "0/-1", "above_valence_band_eV": 4.38, "below_conduction_band_eV": 1.56}, {"charges": "-1/-2", "above_valence_band_eV": 4.71, "below_conduction_band_eV": 1.22}, {"charges": "-2/-3", "above_valence_band_eV": null, "below_conduction_band_eV": null}]}, "structure": {"cell": {"a": 5.351, "c": 5.679}, "sites": [["Ba", "1a", 0, 0, 0], ["Ta", "2d", "1/3", "2/3", 0.5], ["O", "6k", 0.3953, 0, 0.303]], "relaxed_in": "r²SCAN", "starting_structure": "a calculated one from the Alexandria database"}, "ground_state": {"method": "r²SCAN", "program": "our DFT code", "energy_above_hull_meV_per_atom": 17, "magnetic_order": "none"}, "notes_on_the_results": {"notes": ["VASP then ran HSE06 on five of the defect's structures and on the perfect cell, with the atoms held. Those are the states that were stable in r²SCAN or might become so, with any other spin that lay lowest in PBEsol but that neither of the two could hold, and the hybrid hasn't tested any other charge. The valence-band top is the perfect cell's highest level, moved by r²SCAN's step from its k-point to the true top, and the gap of 5.9 eV is HSE06's by our DFT code. These values leave out spin–orbit coupling, which narrows the ground state's gap by 0.05 eV.", "The study in r²SCAN has these doubts. At a charge of −3, but for the move of the conduction-band bottom to HSE06's, electrons are bound hardly more deeply than in the perfect crystal, if at all, and may lie on the host. So that charge isn't counted. Whether a charge more negative than −2 is stable isn't known, since that turns on an energy that this method can't give. The hybrid ran only on its structures, so a level beside a charge of −3 isn't settled here either.", "As the Fermi level rises through the gap, the defect's charge seems to go from +1 to 0, then −1, then −2, then −3. (+1/0) lies 2.90 eV above the valence-band top and 3.03 eV below the conduction-band bottom. (0/−1) lies 4.38 eV above the valence-band top and 1.56 eV below the conduction-band bottom. (−1/−2) lies 4.71 eV above the valence-band top and 1.22 eV below the conduction-band bottom. (−2/−3) isn't settled, and came out 5.84 eV above the valence-band top and 0.09 eV below the conduction-band bottom.", "Counting from the valence-band top, the study from r²SCAN's energies, in the same gap, has (+1/0) at 3.12 eV; (0/−1) at 4.31 eV; (−1/−2) at 4.77 eV; (−2/−3) at 5.66 eV. Not all of that study's levels are settled.", "At a charge of +1, it has 6 O at 1.92 Å, where Ta had 6 O at 1.99 Å. At a charge of 0, with one unpaired electron and 84% of the atoms' spin on one Mo, it has 6 O at 1.88 to 2.07 Å, where Ta had 6 O at 1.99 Å. At a charge of −1, it has 6 O at 1.84 to 2.15 Å, where Ta had 6 O at 1.99 Å. At a charge of −2, with one unpaired electron and 83% of the atoms' spin on one Mo, it has 6 O at 1.97 to 2.16 Å, where Ta had 6 O at 1.99 Å. At a charge of −3, it has 6 O at 1.98 to 2.18 Å, where Ta had 6 O at 1.99 Å.", "Where Mo has a partly filled d or f shell, its levels are less sure, since its structures and spins come from semilocal functionals, and a hybrid too can misplace such a shell. That near the conduction-band bottom, and at so high a charge, (−2/−3) may not lie in the gap at all, given the error of the correction for the cell's size.", "The remaining notes are on the crystal's structure and ground state.", "The crystal lies 17 meV per atom above another structure of this formula, one built by analogy with a form of BaNb₂O₆, in space group Pbam."], "on_the_method": {"known_error": "Twenty donors' levels were 0.13 eV from measured ones on average, but the eight deeper than 0.1 eV were 0.3 off and the worst 1.2."}}, "run_times": {"this_property": ["Our DFT code, r²SCAN single point (9 atoms, 81 k-points): 4 s on 4 vCPUs (AMD EPYC 9R45).", "Our DFT code, HSE06 single point with band energies (9 atoms, 4×4×4 k-mesh, bands at 5 k-points): 67 s on 16 vCPUs (Intel Xeon).", "Our DFT code, r²SCAN single point with band energies (9 atoms, 180 k-points, bands at 4 k-points): 8 s on 4 vCPUs (Intel Xeon 6975P-C).", "Our DFT code, r²SCAN DFPT Γ-point phonons, permittivity and Born charges with their ground state (9 atoms, 81 k-points, further k-points of its own for the field's response): 13 s on 16 vCPUs (AMD EPYC).", "pydefect, finite-size charge corrections, 22 runs: 2 to 3 s each on 4 vCPUs (AMD EPYC), summing to 50 s.", "Its runs, timed or not, include those on the perfect crystal, and the semilocal search for the defect's structures."]}}